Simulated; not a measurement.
{"formula": "RhPd8Zn2", "space_group": "C2/m", "property": "magnetic ground state among collinear orders", "method": {"name": "r²SCAN", "program": "dft", "known_error": "On metals with no moment on V to Ni or in an f shell in our tests, it told rightly whether a magnet has a net moment or is an antiferromagnet in 4 of 7, gave moments to 7 of 18 that have no magnetic order, and made weak magnets' moments several times too large. Its competing phases and elements may have used any of our builds. Put on one zero, their energies agreed within 0.13 meV per atom in nine of ten, but about one magnetic run in fifty ended in another state."}, "notes": ["The moments are spins alone, and a site's is that within a sphere whose radius is about 0.4 of its atom's shortest bond.", "A label such as Pd1 counts that element's sites, in the structure's order."], "caution": "Some of these results are doubtful; see the notes after them.", "structure": {"cell": {"a": 14.002, "b": 3.871, "c": 6.105, "beta": 105}, "sites": [["Rh", "2a", 0, 0, 0], ["Pd", "4i", 0.0909, 0, 0.4468], ["Pd", "4i", 0.1807, 0, 0.9142], ["Pd", "4i", 0.273, 0, 0.3653], ["Pd", "4i", 0.4564, 0, 0.2635], ["Zn", "4i", 0.3628, 0, 0.8171]], "relaxed_in": "r²SCAN", "starting_structure": "a calculated one from the Alexandria database"}, "values": {"magnetic_order": "ferromagnetic", "kind_of_order_is_decided_in_this_method": false, "net_moment_μB_per_formula_unit": 1.63, "magnetisation_T": 0.12, "site_moments_μB": {"Rh": 0.55, "Pd1": 0.14, "Pd2": 0.16, "Pd3": 0.13, "Pd4": 0.16}, "spin_polarisation_at_fermi_level_percent": -8, "list_of_orders": [{"order": "spins opposed in all of the Rh–Rh pairs at 6.10 Å and none at 7.26 Å (0.4 μB on Rh)", "energy_meV_per_magnetic_atom": 0.0}, {"order": "parallel spins", "energy_meV_per_magnetic_atom": 0}, {"order": "spins opposed in all of the Rh–Rh pairs at 6.10 Å and all at 7.26 Å (0.4 μB on Rh)", "energy_meV_per_magnetic_atom": 2.3}, {"order": "no moments", "energy_meV_per_magnetic_atom": 4.3}]}, "ground_state": {"method": "r²SCAN", "program": "dft", "energy_above_hull_meV_per_atom": 42}, "notes_on_the_results": {"notes": ["By their coarse meshes of k-points, the list's energies can be several meV off.", "The polarisation is averaged over about 0.1 eV, and is negative since it favours the minority spin.", "The magnetic order is undecided, since the lowest states are too close to rank with confidence. One of them has opposed spins and no net moment, and the values are for another. DFT often gives a metal weak moments that the real one lacks, so this one's may not be real.", "This is the lowest state found from seven collinear starts. The list's distances and energies, per Rh, are from rougher runs with fewer k-points, on the structure relaxed from parallel spins. With the two compared states relaxed and with the full k-points, the best other state lies 1.0 meV per Rh higher.", "The ground state leaves out spin–orbit coupling, which is strong on Rh, and can change or remove the moments, and with them the order and any gap."]}}